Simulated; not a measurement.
{"formula": "TiCo2", "space_group": "Fd-3m", "property": "dilute substitutional solute", "of": {"solute": "Sn"}, "method": {"name": "r²SCAN supercell, relaxed in a fixed cell and corrected for its strain", "program": "dft", "known_error": "In pure non-magnetic metals, plain r²SCAN missed 22 measured heats of solution by 0.13 eV on average and up to 0.5, 32 changes of volume by 0.6 Å³ and up to 3.8, with transition metals' the worst, and 18 bindings with a vacancy by 0.07 eV and up to 0.2, and all three heats at saturation were 0.3 to 0.7 eV too high; no compound was checked; no magnet was checked in this functional."}, "notes": ["The remaining notes are on the crystal's structure and ground state.", "r²SCAN puts the magnetic metals Cr, Fe and Co too low in energy beside many of their compounds, so one that has been made can seem unstable, most of all where that element is among its competing phases.", "r²SCAN can give a metal moments that are too large, or that the real one lacks, and can choose the wrong order."], "values": {"replaces": "Ti", "heat_of_solution_from_its_element_eV": -0.3, "chemical_potential_of_the_replaced_atom_for_that_heat_from_its_element_eV": -0.82, "heat_of_solution_at_saturation_eV": 0.41, "change_of_volume_Å3_per_solute_atom": 3.4}, "structure": {"origin_choice": 2, "cell": {"a": 6.688}, "sites": [["Ti", "8a", 0.125, 0.125, 0.125], ["Co", "16d", 0.5, 0.5, 0.5]], "relaxed_in": "r²SCAN", "starting_structure": "a measured one from the Crystallography Open Database"}, "ground_state": {"method": "r²SCAN", "program": "dft", "energy_above_hull_meV_per_atom": 48, "magnetic_order": "ferrimagnetic"}, "notes_on_the_results": {"notes": ["One atom of Sn took the place of one of Ti or Co in a ferrimagnetic supercell of 48 atoms that repeats every 9.5 Å, and the atoms were relaxed in the fixed cell. Each of two unlike sites was calculated.", "Its heat of solution on Ti is −0.30 eV, counted from grey Sn (space group Fd-3m), so dissolving it gives off heat. By these energies the host lies above a mixture of other phases, and so can't grow in equilibrium. The conditions that those would set stand in for its growth, with a chemical potential, counted from the element at 0 K, of −0.82 eV for Ti. The heat would be 1.05 eV on Co. At saturation the heat on Ti is 0.41 eV, with chemical potentials, counted from the elements at 0 K, of −0.71 eV for Sn and −0.82 eV for Ti, in equilibrium with solid TiCo from the Materials Project and solid Ti₂Co₃Sn from Alexandria. That heat depends on how stable solid Ti₂Co₃Sn really is, for which only a predicted structure was used. The higher the heat at saturation, the less dissolves. The host lies 48 meV per atom above its competing phases of other formulas, and is taken as level with them for the chemical potentials, which is a convention: setting them by the host and some of those phases could move a heat by many times that much. r²SCAN puts grey tin about 0.1 eV too low beside the metal, which raises a heat that is counted from it.", "With the Sn on Ti, relaxing moves the nearest atoms: 12 Co by 0.03 Å outwards; 4 Ti by 0.01 Å outwards. The Sn stays on the site, and as nearest neighbours has 12 Co at 2.81 Å and 4 Ti at 2.91 Å. By the cell's stress and the host's bulk modulus, each atom of Sn would swell the crystal by 3.4 Å³, or 27% of a mean atom's volume. The Sn has next to no moment. It changes the crystal's net moment by +0.77 μB.", "On Co the Sn would change the volume by +11.3 Å³, and has 6 Co at 2.46 Å and 6 Ti at 2.87 Å.", "No site between the atoms was calculated. Each cell was relaxed again after the Sn had been pushed 0.3 Å off its place, so that no symmetry could hold it. That gained no more than 0.02 eV. A lower form may still have been missed. Zero-point motion and the entropy of vibrations are left out."]}, "run_times": {"this_property": ["Choice of a supercell: 3 s on 16 vCPUs (Intel Xeon).", "r²SCAN single point, 3 runs (6 atoms, 12×12×12 k-mesh, spin-polarised): 12 to 15 s each on 4 vCPUs (AMD EPYC), summing to 40 s.", "r²SCAN single point, 2 runs (48 atoms, 6×6×6 k-mesh, spin-polarised): 90 s to 1.8 min each on 16 vCPUs (AMD EPYC).", "r²SCAN relaxation in a fixed cell, 6 runs (48 atoms, 3×3×3 k-mesh, spin-polarised): from 35 s (4 steps) to 2.0 min (5 steps) on 16 vCPUs (AMD EPYC), summing to 6.1 min.", "Together these used 2.6 vCPU-hours.", "Its runs, timed or not, include those on the perfect crystal, but not any shared ones behind its elements' energies and its competing phases."]}}